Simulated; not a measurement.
{"material": "amorphous Al₆₅Hf₃₅ oxide", "nominal_atomic_percent": {"Al": 24.3, "Hf": 13.08, "O": 62.62}, "how_its_cells_were_made": "The learned potential PET-MAD-S 1.6 cooled 6 melts of about 99 atoms (starting temperature 4000 to 4300 K) at 89 to 95 K/ps, with its pressure corrected to DFT's, to 45% of their starting temperature, and then to 300 K in a few ps. VASP, in r²SCAN+rVV10 without spin, then relaxed each glass's atoms and volume at 0 K. Springs kept the hot anions from pairing. So fast a quench leaves more disorder than a real glass has, and the composition may really crystallise or unmix.", "cell": "Number 5 of 6. One cell's values scatter about the glass's.", "atoms_in_the_cell": {"Al": 24, "Hf": 13, "O": 62}, "structure": {"method": "A learned potential's quench, last relaxed in r²SCAN+rVV10 by our DFT code.", "cubic_cell_side_angstrom": 10.412, "positions_angstrom": {"Al": [[4.85, 0.11, 6.38], [2.7, 8.0, 3.69], [4.19, 8.14, 8.0], [7.53, 6.21, 3.47], [6.22, 1.51, 4.2], [5.51, 1.44, 1.12], [9.04, 9.42, 1.39], [2.03, 3.2, 4.32], [3.32, 10.38, 10.09], [8.42, 1.46, 2.12], [6.1, 1.47, 8.81], [7.62, 9.29, 5.23], [8.1, 2.99, 10.02], [1.52, 6.38, 8.45], [5.25, 7.15, 4.66], [2.64, 2.58, 1.71], [7.29, 8.77, 7.8], [5.56, 3.06, 6.19], [8.64, 4.62, 1.6], [3.5, 0.35, 3.44], [2.98, 5.66, 2.77], [5.74, 5.97, 7.84], [0.78, 4.78, 0.1], [10.0, 8.67, 9.27]], "Hf": [[5.71, 4.1, 2.69], [9.09, 3.36, 4.82], [8.9, 4.51, 7.9], [8.8, 1.25, 7.45], [3.28, 5.46, 6.25], [3.94, 6.75, 0.2], [0.66, 1.33, 10.15], [10.11, 6.97, 5.61], [7.14, 6.74, 10.26], [0.2, 0.08, 4.45], [6.23, 9.03, 2.42], [1.48, 9.91, 7.25], [0.09, 7.33, 2.34]], "O": [[9.6, 2.91, 6.72], [7.45, 2.87, 8.21], [9.81, 0.61, 1.07], [1.22, 0.95, 5.98], [6.24, 9.46, 6.39], [5.21, 3.15, 4.39], [5.38, 5.73, 9.66], [5.59, 7.81, 0.91], [6.99, 10.33, 3.95], [1.39, 3.15, 0.45], [8.34, 8.18, 9.2], [4.93, 6.98, 6.39], [4.41, 2.8, 1.56], [3.51, 8.63, 9.69], [1.37, 6.07, 6.63], [3.54, 9.47, 7.01], [5.09, 4.53, 7.02], [1.12, 7.16, 4.06], [5.95, 5.63, 4.08], [4.48, 8.42, 3.67], [8.39, 8.09, 6.4], [10.22, 5.47, 1.44], [2.09, 5.89, 10.19], [0.18, 5.18, 8.85], [8.92, 0.12, 5.77], [0.52, 8.88, 5.79], [9.2, 6.66, 3.78], [7.45, 5.89, 8.09], [8.8, 2.94, 1.25], [2.16, 9.66, 3.76], [0.44, 3.82, 4.41], [3.34, 6.55, 8.17], [3.43, 6.31, 4.39], [2.38, 4.09, 2.77], [7.1, 5.6, 1.7], [0.0, 8.51, 0.55], [7.49, 10.39, 1.45], [6.91, 7.86, 4.09], [4.61, 0.7, 4.77], [8.28, 4.79, 10.13], [2.41, 0.88, 0.93], [5.13, 1.64, 7.27], [9.02, 5.26, 6.04], [2.38, 1.75, 3.36], [2.93, 3.66, 5.71], [2.42, 7.21, 2.03], [4.89, 0.68, 9.92], [6.67, 2.12, 2.55], [6.6, 2.23, 10.38], [9.38, 1.6, 3.64], [10.12, 10.33, 8.52], [8.06, 4.37, 3.38], [2.12, 0.54, 8.91], [9.64, 2.44, 9.21], [7.15, 2.3, 5.59], [4.39, 5.49, 1.8], [9.82, 9.2, 3.04], [5.89, 7.88, 8.51], [0.89, 8.02, 8.34], [8.11, 7.87, 1.54], [7.31, 0.18, 8.37], [4.78, 0.13, 2.16]]}}, "density": {"method": "The volume that VASP's r²SCAN+rVV10 gave after the learned potential's quench.", "known_error": "It was 4% from the measured density (root mean square) in 45 oxide glasses and dense films.", "g_per_cm3": 5.83}, "thermal_conductivity": {"method": "Calculated by the harmonic theory of Allen and Feldman, in r²SCAN+rVV10 without spin, by our plane-wave PAW DFT code. That relaxed the cell's atoms again at its volume, to 0.003 eV/Å, and found its force constants by perturbation theory, at 500 eV and Γ. They were interpolated to 4×4×4 wavevectors, with the long-ranged forces of the Born charges. A mode's diffusivity sums its couplings to the others by the heat flux, and we gave that sum's delta function a Gaussian's standard deviation of 1.4 meV, which is four spacings of the lower half of the modes. The modes have Bose–Einstein statistics, and the structure is frozen at every temperature. Anharmonicity, the long free paths of sound waves, any electrons' heat and a film's interfaces are left out.", "known_error": "It usually reads low, and it failed its check on films. For about 55 bulk oxide glasses at room temperature, it gave a median 0.8 of the measured value, and 0.65 to 1.1 for eight in ten. About a quarter of those were measured as diffusivities, which we multiplied by our own heat capacities. For 19 oxide and nitride films the median was 0.8 too, but that range was 0.5 to 1.6, and it predicted the changes between one laboratory's films no better than assuming none. In–Zn and In–Ga–Zn oxides read 0.45 to 0.75, and no oxide of Hf or Zr could be checked. Other temperatures are nearly unchecked, and the cold values can be much lower still, as Si₃N₄'s was at 100 K.", "at_300_k_w_per_m_k": 0.971, "along_x_y_and_z_at_300_k_w_per_m_k": [0.896, 1.03, 0.992], "by_temperature_w_per_m_k": {"100 K": 0.374, "150 K": 0.576, "200 K": 0.744, "250 K": 0.874, "300 K": 0.971, "400 K": 1.1, "500 K": 1.17, "600 K": 1.22}}, "dielectric_response": {"method": "Perturbation theory in r²SCAN+rVV10 by our DFT code, on a shifted 2×2×2 mesh, with the ions' part from the harmonic modes at Γ. One soft mode can dominate that part in a cell.", "known_error": "These weren't themselves checked against measurements. In 356 oxide cells both constants were a median 2% above those of a method in VASP, whose static constant erred by about 25% against measured oxides. That one was 1.6 to 1.8 times too high for five of nine films with much La or Zr, and only 0.4 to 0.6 of the four highest measured constants, those of Nb₂O₅, SrTa₂O₆, LaLuO₃ and a bismuth borate.", "electronic_dielectric_constant": 3.42, "static_dielectric_constant": 12.6, "mean_born_charges_e": {"Al": 2.89, "Hf": 4.69, "O": -2.1}}, "run_times": ["r²SCAN+rVV10 relaxation, perturbation theory with a field and Allen–Feldman sums in our DFT code (99 atoms): 513 s on 16 vCPUs (AMD EPYC)."]}